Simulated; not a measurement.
{"conductor": "Mo (bcc)", "boundary": "Σ7 (321)[-111] symmetric tilt boundary", "disorientation_deg": 38.2, "guest": "Cu", "series": ["The resistance that guests add to the Σ7 (321)[-111] symmetric tilt boundary of Mo (bcc)", "The resistance that Cu adds to conductors' grain boundaries"], "method": "Landauer transmission at zero bias between two semi-infinite perfect crystals, from plane-wave PAW DFT in our DFT code, in r²SCAN, PBEsol and LAK (the meta-GGA of Lebeda, Aschebrock and Kümmel), all on one structure. The junction's potential comes from a slab of 59 atoms, with about 15 Å or more of each crystal, k-points that span 38 Å or more, a Gaussian smearing of 0.1 eV and no search for lower electronic states. Each crystal's potential comes from a bulk run of its own. The plane waves fade out smoothly around 450 eV in r²SCAN, 360 eV in PBEsol and 570 eV in LAK. The conductance per area, G, is averaged over the electrons' energies at 300 K, with the atoms at rest, and is summed over 1,638 inequivalent k-points in r²SCAN, which the program refined. With G₁ and G₂ the perfect crystals' ballistic conductances, the specific resistance is 1/G − (1/G₁ + 1/G₂)/2, a formula that takes the arriving electrons' directions to be randomised. 1 fΩ m² is 10⁻¹⁵ Ω m². Those sizes and methods are of the cell with 5.38 guests per nm². The clean boundary has the same cutoffs, in its own repeat.", "structure_found_by": "The clean boundary is flat, ordered and at 0 K. 2,444 trials on interatomic potentials, ranked by the learned potential PET-MAD, proposed its forms. r²SCAN relaxed the best in a periodic bicrystal, whose boundaries are about 13 Å apart, and this is the lowest that ended soundly, or the simplest that ties with it. It was then set between two perfect crystals at r²SCAN's lattice, which were held at the offset of that bicrystal's grains, and r²SCAN relaxed the 20 Å between them again, in a slab with about 7 Å or more of each. At 1.08 guests per nm², a learned potential proposed the guest's sites, r²SCAN relaxed 7 of them, and the lowest sound one was taken. Each denser cell starts from that site in a smaller repeat, with no new search, so it needn't be the lowest form at its coverage, and whether it would form wasn't calculated. Every cell was relaxed as a bicrystal with guests at one of its two boundaries, whose grains could part and slide, and then between perfect crystals as the clean one was. The guests are an ordered array, and not a random one. The dilute guest had no moment over 0.1 μB, so no cell has spin.", "tests": "On 15 ordered grain boundaries in 11 conductors, 25 Å of each crystal in the slab changed the resistance by at most 0.5%. Relaxing a region about 10 Å thicker around each of those boundaries changed its resistance by at most 2%. As a second code, SIESTA with TBtrans repeated 200 of our smaller ordered boundaries in PBEsol, on the same structures and by the same formula. Of those, 95 had a guest, and 183 were drawn at random. It gave no result on 2 more. Our DFT code's whole resistance differed from SIESTA's by a median 1.3%, and by at most 20%. In seven null tests, in which the guest was the host's own atom in a shaken supercell, the resistance came within 1.5% of the clean boundary's, and our margin for a real change is twice that. Without the refined run, what the guests add in the main method moved by a median 0.2% of the clean boundary's resistance, and by at most 3%, in 51 cells of 19 cases. A null test at copper's coherent twin was then 3.6% off, so without that run the margin is 7% at a boundary that reflects under a tenth.", "lab_check": "We found no usable measurement of what a known amount of an impurity adds to a boundary's resistance. On elemental metals' clean boundaries this method missed its lab check, as in earlier studies, since real polycrystals resisted up to several times as much.", "the_dilute_site": {"about": "In r²SCAN, PBEsol and RPBE, on r²SCAN's structures, scaled to each method's lattice, at a fixed length and at 0 K. A negative energy favours the boundary over the guest's lowest site in the bulk. In 20 tests, twice the area moved such an energy by about 0.04 eV on average (3 to 6% of the mean size), and by 0.2 eV at most. The lab check above isn't of these energies.", "sort": "in place of Mo", "distance_from_the_boundary's_plane_A": 0.58, "segregation_energy_eV": {"r²SCAN": -1.02, "PBEsol": -0.96, "RPBE": -0.86}}, "by_coverage": [{"guests_per_nm2": 1.08, "guests'_spacing_along_their_rows_and_between_those_A": [9.3, 9.9], "doubts": ["Some of these results are doubtful; see the notes after them."], "results": {"r²SCAN": {"specific_resistance_fOhm_m2": 0.853, "conductance_per_fOhm_m2": 0.5913, "perfect_crystal's_ballistic_conductance_per_fOhm_m2": 1.19, "percent_of_channels_reflected": 50.4, "program's_estimate_of_the_k_sum's_error_in_the_conductance_percent": 0.8}, "PBEsol": {"specific_resistance_fOhm_m2": 0.82, "conductance_per_fOhm_m2": 0.613, "perfect_crystal's_ballistic_conductance_per_fOhm_m2": 1.23, "percent_of_channels_reflected": 50.3, "program's_estimate_of_the_k_sum's_error_in_the_conductance_percent": 0.7}, "LAK": {"specific_resistance_fOhm_m2": 0.897, "conductance_per_fOhm_m2": 0.5651, "perfect_crystal's_ballistic_conductance_per_fOhm_m2": 1.15, "percent_of_channels_reflected": 50.7, "program's_estimate_of_the_k_sum's_error_in_the_conductance_percent": 0.8}}, "clean_boundary's_specific_resistance_fOhm_m2": {"r²SCAN": 0.767, "PBEsol": 0.739, "LAK": 0.802}, "added_resistance_fOhm_m2": {"r²SCAN": 0.086, "PBEsol": 0.081, "LAK": 0.095}, "added_as_percent_of_the_clean": {"r²SCAN": 11, "PBEsol": 11, "LAK": 12}, "agreement": "All 3 methods with a value have it raise the resistance, by 11% to 12%.", "in_r²SCAN": {"guest's_neighbours_within_1.25_times_its_shortest_bonds_A": {"Mo": [2.5, 2.52, 2.63, 2.7, 2.7, 2.71, 2.74, 2.87, 2.9, 3.0, 3.01, 3.05]}, "widening_over_the_clean_boundary_A": -0.06, "grains'_slide_from_the_start_A": 0.21, "largest_change_in_a_distance_under_3.5_A_from_the_start_A": 0.2, "guest's_Bader_charge_e": -0.56}, "notes_on_the_results": {"doubts": ["In r²SCAN and PBEsol and LAK this cell or the clean one lacks the second, refined self-consistent run, so their difference is less sure.", "In the transmission's longer slab r²SCAN leaves a force of 0.12 eV/Å on a relaxed atom."]}}, {"guests_per_nm2": 2.69, "guests'_spacing_along_their_rows_and_between_those_A": [5.5, 6.8], "doubts": ["Some of these results are doubtful; see the notes after them."], "results": {"r²SCAN": {"specific_resistance_fOhm_m2": 0.967, "conductance_per_fOhm_m2": 0.5533, "perfect_crystal's_ballistic_conductance_per_fOhm_m2": 1.19, "percent_of_channels_reflected": 53.5, "program's_estimate_of_the_k_sum's_error_in_the_conductance_percent": 0.7}, "PBEsol": {"specific_resistance_fOhm_m2": 0.927, "conductance_per_fOhm_m2": 0.575, "perfect_crystal's_ballistic_conductance_per_fOhm_m2": 1.23, "percent_of_channels_reflected": 53.3, "program's_estimate_of_the_k_sum's_error_in_the_conductance_percent": 0.7}, "LAK": {"specific_resistance_fOhm_m2": 1.01, "conductance_per_fOhm_m2": 0.5302, "perfect_crystal's_ballistic_conductance_per_fOhm_m2": 1.14, "percent_of_channels_reflected": 53.7, "program's_estimate_of_the_k_sum's_error_in_the_conductance_percent": 0.8}}, "clean_boundary's_specific_resistance_fOhm_m2": {"r²SCAN": 0.767, "PBEsol": 0.739, "LAK": 0.802}, "added_resistance_fOhm_m2": {"r²SCAN": 0.2, "PBEsol": 0.188, "LAK": 0.211}, "added_as_percent_of_the_clean": {"r²SCAN": 26, "PBEsol": 25, "LAK": 26}, "agreement": "All 3 methods with a value have it raise the resistance, by 25% to 26%.", "in_r²SCAN": {"guest's_neighbours_within_1.25_times_its_shortest_bonds_A": {"Mo": [2.47, 2.53, 2.61, 2.66, 2.67, 2.71, 2.73, 2.75, 2.87, 2.97, 2.99]}, "widening_over_the_clean_boundary_A": -0.17, "grains'_slide_from_the_start_A": 0.35, "largest_change_in_a_distance_under_3.5_A_from_the_start_A": 0.4, "guest's_Bader_charge_e": -0.57}, "notes_on_the_results": {"doubts": ["In r²SCAN and PBEsol and LAK this cell or the clean one lacks the second, refined self-consistent run, so their difference is less sure.", "In the transmission's longer slab r²SCAN leaves a force of 0.12 eV/Å on a relaxed atom."]}}, {"guests_per_nm2": 5.38, "guests'_spacing_along_their_rows_and_between_those_A": [2.7, 6.8], "doubts": ["Some of these results are doubtful; see the notes after them."], "results": {"r²SCAN": {"specific_resistance_fOhm_m2": 1.02, "conductance_per_fOhm_m2": 0.5368, "perfect_crystal's_ballistic_conductance_per_fOhm_m2": 1.19, "percent_of_channels_reflected": 54.9, "program's_estimate_of_the_k_sum's_error_in_the_conductance_percent": 0.7}, "PBEsol": {"specific_resistance_fOhm_m2": 0.97, "conductance_per_fOhm_m2": 0.5614, "perfect_crystal's_ballistic_conductance_per_fOhm_m2": 1.23, "percent_of_channels_reflected": 54.5, "program's_estimate_of_the_k_sum's_error_in_the_conductance_percent": 0.7}, "LAK": {"specific_resistance_fOhm_m2": 1.09, "conductance_per_fOhm_m2": 0.5091, "perfect_crystal's_ballistic_conductance_per_fOhm_m2": 1.15, "percent_of_channels_reflected": 55.6, "program's_estimate_of_the_k_sum's_error_in_the_conductance_percent": 0.8}}, "clean_boundary's_specific_resistance_fOhm_m2": {"r²SCAN": 0.767, "PBEsol": 0.739, "LAK": 0.802}, "added_resistance_fOhm_m2": {"r²SCAN": 0.257, "PBEsol": 0.232, "LAK": 0.29}, "added_as_percent_of_the_clean": {"r²SCAN": 33, "PBEsol": 31, "LAK": 36}, "agreement": "All 3 methods with a value have it raise the resistance, by 31% to 36%.", "in_r²SCAN": {"guest's_neighbours_within_1.25_times_its_shortest_bonds_A": {"Mo": [2.43, 2.47, 2.56, 2.61, 2.62, 2.74, 2.88, 2.89, 3.02], "Cu": [2.73, 2.73]}, "widening_over_the_clean_boundary_A": -0.29, "grains'_slide_from_the_start_A": 0.35, "largest_change_in_a_distance_under_3.5_A_from_the_start_A": 0.26, "guest's_Bader_charge_e": -0.54}, "notes_on_the_results": {"doubts": ["In r²SCAN and PBEsol and LAK this cell or the clean one lacks the second, refined self-consistent run, so their difference is less sure.", "In the transmission's longer slab r²SCAN leaves a force of 0.11 eV/Å on a relaxed atom."]}}], "the_boundary": {"about": "In r²SCAN, for the clean boundary in the periodic bicrystal. A bond joins atoms within 3.8 Å. An atom is disturbed if its neighbours lie, as a root mean square, over a tenth of the shortest bond from their places in either grain.", "lattice_constants_A": [3.151, 3.151, 3.151], "energy_J_m2": 1.988, "excess_volume_A3_per_A2": 0.24, "repeat's_area_A2": 18.6, "the_boundary's_plane_is": "no mirror or glide plane", "disturbed_atoms_per_nm2": 32.3, "net_bonds_missing_per_nm2": 10.8, "shortest_distances_A": {"bicrystal": {"Mo–Mo": 2.5}, "bulk": {"Mo–Mo": 2.73}}}, "structure_at_5.38_guests_per_nm2": {"guest's_place_among_the_atoms_between_counted_from_0": 11, "repeat_in_the_plane_A": [[2.7287, 0.0, 0.0], [-0.9096, 6.8065, 0.0]], "lower_crystal": {"fills_the_heights_below_A": 3.261, "vectors_A": [[2.7287, 0.0, 0.0], [-0.9096, 6.8065, 0.0], [-0.9096, 2.4309, 0.8421]], "atoms_A": [["Mo", -0.007, 4.515, 6.209]]}, "atoms_between_A": [["Mo", 1.816, 4.023, 3.685], ["Mo", 0.896, 6.454, 4.518], ["Mo", 0.897, 2.075, 5.364], ["Mo", -0.011, 4.508, 6.202], ["Mo", -0.007, 0.136, 7.051], ["Mo", 1.806, 2.574, 7.905], ["Mo", 0.905, 4.994, 8.72], ["Mo", 0.904, 0.633, 9.551], ["Mo", -0.031, 3.065, 10.467], ["Mo", 1.791, 5.438, 11.175], ["Mo", 1.846, 1.151, 12.047], ["Cu", 0.176, 5.887, 13.337], ["Mo", 1.122, 3.446, 13.358], ["Mo", 2.159, 1.067, 14.636], ["Mo", 1.975, 5.342, 15.515], ["Mo", 0.202, 2.961, 16.222], ["Mo", 1.129, 0.532, 17.137], ["Mo", 1.118, 4.893, 17.971], ["Mo", 2.024, 2.467, 18.784], ["Mo", 0.206, 0.033, 19.645], ["Mo", 0.21, 4.405, 20.487], ["Mo", 1.117, 1.98, 21.329], ["Mo", 1.124, 6.353, 22.163]], "upper_crystal": {"fills_the_heights_above_A": 22.587, "vectors_A": [[-2.7287, 0.0, 0.0], [0.9096, -6.8065, 0.0], [0.9096, -2.4309, 0.8421]], "atoms_A": [["Mo", 2.033, 2.469, 18.798]]}}, "run_times": ["r²SCAN relaxation between two leads, in our DFT code, 2 runs (39 atoms): 66 to 89 s each on 16 vCPUs (AMD EPYC, Intel Xeon 6975P-C).", "r²SCAN relaxation of a bicrystal and its third vector, in our DFT code (150 atoms): 28 s on one H100.", "r²SCAN relaxation of a bicrystal and its third vector, in our DFT code (150 atoms): 181 s on 32 vCPUs (AMD EPYC).", "r²SCAN relaxation between two leads, in our DFT code, 2 runs (78 to 195 atoms): 14 to 27 s each on one H100.", "r²SCAN transmission in our DFT code, 2 runs (118 to 295 atoms): 121 to 530 s each on one H100.", "PBEsol transmission in our DFT code, 2 runs (118 to 295 atoms): 114 to 477 s each on one H100.", "LAK transmission in our DFT code, 2 runs (118 to 295 atoms): 154 to 745 s each on one H100.", "r²SCAN transmission in our DFT code, 2 runs (59 atoms): 1,721 to 2,226 s each on 16 vCPUs (AMD EPYC, Intel Xeon).", "PBEsol transmission in our DFT code, 2 runs (59 atoms): 1,441 to 1,546 s each on 16 vCPUs (AMD EPYC, Intel Xeon 6975P-C).", "LAK transmission in our DFT code, 2 runs (59 atoms): 2,984 to 5,108 s each on 16 vCPUs (AMD EPYC 9755, Intel Xeon).", "r²SCAN relaxation of a bicrystal and its third vector, in our DFT code, 4 runs (30 to 60 atoms): 48 to 267 s each on 16 vCPUs (AMD EPYC, Intel Xeon)."]}